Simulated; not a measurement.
{"formula": "Na2AcCrH8", "space_group": "P-3m1", "property": "electric field gradients and quadrupole couplings", "method": {"name": "r²SCAN", "program": "dft", "known_error": "In our tests on 74 crystals, none a known magnet or with a U, 83 quadrupole couplings lay typically 10% from the measured ones, but small ones can be far off, and in four salts with nearly degenerate d orbitals Fe's Mössbauer splittings were mostly 1.6 to 3 times too large."}, "notes": ["The gradients are for atoms at rest. Vzz is the tensor's principal value of largest size. A coupling is the size of eQVzz/h, for the isotope's tabulated quadrupole moment Q (Stone, IAEA, INDC(NDS)-0833, 2021). A site's number counts its element's sites in the structure's order.", "We haven't compared a gradient at Ac with measurement, so the known error doesn't cover it.", "The gradients are those of the magnetic state, whose order, uneven filling of the orbitals or slight distortion can give a site a gradient or an asymmetry that the structure's symmetry forbids. Where it makes a site's atoms differ, the largest is given. An NQR line leaves out the hyperfine field of that order, which would split it.", "Our tests had no ²H.", "The values leave out spin–orbit coupling.", "The remaining notes are on the crystal's structure and ground state.", "r²SCAN can choose the wrong magnetic order, or give one to a crystal that really has none."], "caution": "The crystal's structure or ground state is in some doubt; see the notes after the results.", "values": {"sites": {"Na": {"Vzz_1e21_V_per_m2": -0.21, "asymmetry": 0.06, "Vzz_axis": "along c (towards a neighbouring H)", "isotope": "23Na", "quadrupole_coupling_size_MHz": 0.537, "highest_NQR_line_MHz": 0.268}, "Ac": {"Vzz_1e21_V_per_m2": -22.9, "asymmetry": 0.0}, "Cr": {"Vzz_1e21_V_per_m2": -1.31, "asymmetry": 0.03, "isotope": "53Cr", "quadrupole_coupling_size_MHz": 4.76, "highest_NQR_line_MHz": 2.38}, "H1": {"Vzz_1e21_V_per_m2": -0.022, "asymmetry": 0.0, "isotope": "2H", "quadrupole_coupling_size_MHz": 0.0015, "highest_NQR_line_MHz": 0.0011}, "H2": {"Vzz_1e21_V_per_m2": 0.59, "asymmetry": 0.3, "isotope": "2H", "quadrupole_coupling_size_MHz": 0.041, "highest_NQR_line_MHz": 0.033}}}, "structure": {"cell": {"a": 4.892, "c": 6.688}, "sites": [["Na", "2d", "1/3", "2/3", 0.375], ["Ac", "1a", 0, 0, 0], ["Cr", "1b", 0, 0, 0.5], ["H", "2d", "1/3", "2/3", 0.0411], ["H", "6i", 0.1561, 0.8439, 0.6607]], "relaxed_in": "r²SCAN", "starting_structure": "a calculated one from the Alexandria database"}, "ground_state": {"method": "r²SCAN", "program": "dft", "energy_above_hull_meV_per_atom": 39, "magnetic_order": "antiferromagnetic"}, "notes_on_the_results": {"notes": ["The remaining notes are on the crystal's structure and ground state.", "Without a U, the gap in r²SCAN of a compound with moments on an open d shell can be several times too narrow."]}, "run_times": {"this_property": ["r²SCAN single point with electric field gradients (24 atoms, 144 k-points, spin-polarised): 24 s on 16 vCPUs (Intel Xeon)."]}}